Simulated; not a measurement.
{"formula": "NaCdCl3", "space_group": "R-3", "property": "spin–orbit splittings at the band edges", "method": {"name": "r²SCAN with spin–orbit coupling", "program": "dft", "known_error": "In our tests on 11 semiconductors with no atom heavier than tellurium, r²SCAN's split-off energies were typically 5% under the measured ones (in Carrier and Wei, arXiv:cond-mat/0403409), while its gaps are usually too narrow, and its spin splittings have had only one test against measurement (Sakano et al., arXiv:1205.3005)."}, "notes": ["The bands, and so the gap, were made self-consistent with spin–orbit coupling, with no atom moved.", "The crystal has an inversion, which with time reversal keeps every level twofold, so no band's spins are split.", "Coordinates of k are in the reciprocal axes of the conventional cell.", "The remaining notes are on the crystal's structure and ground state.", "The gap of a halide in r²SCAN+rVV10 is typically 25 to 35% too narrow, by our tests."], "structure": {"cell": {"a": 6.727, "c": 18.522}, "sites": [["Na", "6c", 0, 0, 0.1476], ["Cd", "6c", 0, 0, 0.3435], ["Cl", "18f", 0.0156, 0.3668, 0.9193]], "relaxed_in": "r²SCAN+rVV10", "starting_structure": "a calculated one, made by putting other elements into a structure from the Materials Project or the Crystallography Open Database and relaxing it with the learned potential PET-OMat"}, "values": {"r²SCAN_gap_without_the_coupling_eV": 4.53, "r²SCAN_gap_with_the_coupling_eV": 4.51, "valence_top_at": "zone-boundary point k = (0, 0, 1.5)", "conduction_bottom_at": "Γ", "valence_spin_splitting_meV": 0, "valence_spin_splitting_coefficient_α_eV_Å": 0, "conduction_spin_splitting_meV": 0, "conduction_spin_splitting_coefficient_α_eV_Å": 0}, "ground_state": {"method": "r²SCAN+rVV10", "program": "dft", "energy_above_hull_meV_per_atom": 6, "magnetic_order": "none"}, "notes_on_the_results": {"notes": ["Without the coupling, neither edge is a threefold level that lies clear of the other bands, so no split-off energy is given."]}, "run_times": {"this_property": ["r²SCAN single point, 2 runs (10 atoms): 10 s (50 k-points) and 19 s (196 k-points) on 4 vCPUs (Intel Xeon).", "r²SCAN single point with band energies, 3 runs (10 atoms, 50 k-points): from 11 s (bands at 15 k-points) to 16 s (bands at 41 k-points) on 4 vCPUs (Intel Xeon), summing to 40 s.", "r²SCAN+SOC single point with band energies (10 atoms, 50 k-points, with a search for the band edges over many further k-points): 18 s on 16 vCPUs (Intel Xeon).", "Together these used 9.4 vCPU-minutes."]}}